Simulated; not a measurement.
{"formula": "PbAt2", "space_group": "R-3m", "property": "band gap", "method": {"name": "HSE06, without phonons or spin–orbit coupling, but for the values that name the coupling", "program": "dft", "known_error": "In our tests on ten halides of Tl or Pb, HSE06 without spin–orbit coupling missed the measured gap by 0.3 eV on average, either way."}, "notes": ["The change that spin–orbit coupling makes to the gap is from HSE06 made self-consistent with it.", "In our tests on five halides of Tl or Pb, HSE06's gap with the coupling was 0.4 to 1.0 eV narrower than the measured one.", "Coordinates of k are in the reciprocal axes of the conventional cell.", "The remaining notes are on the crystal's structure and ground state.", "Nearly all the compounds of At from which the hull is built are copies of like elements' compounds, so a missing competing phase is likelier than usual.", "Spin–orbit coupling, left out unless a result names it, is strong in At. In our r²SCAN tests it raised four astatides' formation energies by 0.2 eV per At atom, lowered KAtF₄'s by as much, and narrowed the astatides' gaps by up to 0.9 eV.", "The ground state's two gaps alone don't show whether spin–orbit coupling has inverted the bands."], "caution": "Some of these results are doubtful; see the notes after them.", "values": {"band_gap_eV": 2.11, "gap_type": "direct", "valence_top_at": "zone-boundary point k = (0, 0, 1.5)", "conduction_bottom_at": "zone-boundary point k = (0, 0, 1.5)", "least_direct_gap_eV": 2.11, "band_gap_with_spin_orbit_eV": 0.76, "least_direct_gap_with_spin_orbit_eV": 0.76}, "structure": {"cell": {"a": 4.606, "c": 21.919}, "sites": [["Pb", "3a", 0, 0, 0], ["At", "6c", 0, 0, 0.2433]], "relaxed_in": "r²SCAN+rVV10", "starting_structure": "a guess, made by putting other elements into another crystal's structure, with its cell estimated from like compounds, by learned potentials and a fit to DFT's volumes"}, "ground_state": {"method": "r²SCAN+rVV10", "program": "dft", "energy_above_hull_meV_per_atom": 0, "band_gap_eV": 1.86, "band_gap_with_spin_orbit_eV": 0.63, "magnetic_order": "none"}, "notes_on_the_results": {"notes": ["In so narrow a gap the coupling may have inverted the bands, which this calculation doesn't check."]}, "run_times": {"this_property": ["HSE06 single point with band energies (3 atoms, 108 k-points, bands at 2 k-points): 21 s on 16 vCPUs (AMD EPYC).", "HSE06+SOC single point with band energies (3 atoms, 108 k-points, bands at 1 k-point): 87 s on 16 vCPUs (AMD EPYC).", "Together these used 29 vCPU-minutes."]}}